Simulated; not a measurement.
{"title": "Next cycle's ligand exchange, on α-cristobalite SiO₂(101) with 4.9 single silanols per nm²: first YCp₃ binds at O–H and loses Cp as CpH; then H₂O replaces the grafted group's Cp with OH, releasing CpH (twice); and in this step ZrCl₄ binds at the grafted group's O–H and loses Cl as HCl", "sort": "next cycle's ligand exchange", "process": "Steps of this sort occur in a precursor's half-cycle of atomic layer deposition. These molecules and this surface are one of many combinations that were calculated for comparison, and need not be a working process.", "equation": "Y–O–H* + ZrCl₄ → Y–O–ZrCl₃* + HCl", "notation": "A star marks what is bound to the surface. The atoms before a grafted atom count the surface's hydrogens that its ligands have taken, and it may be bonded to more. Cp is cyclopentadienyl.", "surface": "α-cristobalite SiO₂(101) with 4.9 single silanols per nm², carrying the product of O–H* + YCp₃ → O–Y(C₅H₅)₂* + CpH, and then of O–Y(C₅H₅)₂* + H₂O → O–Y(C₅H₅)(OH)* + CpH, and then of O–Y(C₅H₅)(OH)* + H₂O → O–Y(OH)₂* + CpH. Its Y atom is bonded to three O and one OH of the face's own", "molecules": ["YCp₃, tris(cyclopentadienyl)yttrium", "H₂O, water", "ZrCl₄, zirconium tetrachloride", "HCl, hydrogen chloride"], "series": [{"series": "on α-cristobalite SiO₂(101) with 4.9 single silanols per nm²: first YCp₃ binds at O–H and loses Cp as CpH; then H₂O replaces the grafted group's Cp with OH, releasing CpH (twice); and in this step MCl₄ binds at the grafted group's O–H and loses Cl as HCl", "what_changes": "the central atom M", "here": "Zr"}, {"series": "on α-cristobalite SiO₂(101) with 4.9 single silanols per nm²: first YCp₃ binds at O–H and loses Cp as CpH; then H₂O replaces the grafted group's Cp with OH, releasing CpH (twice); and in this step ZrL₄ binds at the grafted group's O–H and loses L as HL", "what_changes": "the ligand L", "here": "Cl"}, {"series": "on α-cristobalite SiO₂(101) with 4.9 single silanols per nm², at a grafted M–OH: ZrCl₄ binds at O–H and loses Cl as HCl", "what_changes": "the hydroxide or amide that is grafted beneath", "here": "Y(OH)₂"}], "method": {"slab": "The slab was cut from the bulk crystal, with two sheets of tetrahedra. Its lowest layers are held at the bulk's places, and their cut bonds are capped with H. Its top was annealed with the learned potential PET-MAD-S 1.6, and r²SCAN+rVV10 then chose among several forms. The cell has r²SCAN+rVV10's own lattice constants. For this record DFT relaxed all but the 40 held atoms of the slab's 116 (YSi₃₂H₁₇O₆₆), in a periodic cell of 12.86 by 12.86 Å at 99° (1.63 nm²) that is 27.5 Å high. Any DFT that went into making the slab beforehand, as for its lattice constants, was done in our DFT code, another plane-wave PAW code.", "dft": "Plane-wave PAW DFT in VASP 6.6.1, with a cutoff of 500 eV, the Γ point alone, Gaussian smearing of 0.01 eV and a dipole correction. Each gas is one molecule in a box, at the same cutoff. The PAW datasets are VASP's Cl_h, H_GW, O_GW_new, Si, Y_sv and Zr_sv_GW, whose projectors are applied in real space on slabs. Structures were converged on r²SCAN+rVV10's own forces, to 0.03 eV/Å unless a doubt says otherwise, by our optimiser, in which a learned potential only chooses the next point. Each energy is then a single point from a fresh start, with its total moment held at a whole number. Where a closed shell on a slab had orbitals that polarise easily, or a narrow gap, a start with opposed moments was tried too, and a triplet if that won, if the gap was narrow or, in r²SCAN+rVV10, if one atom had filled and empty levels close together. A molecule with a small gap was tried at other total moments. Other methods began from r²SCAN+rVV10's moments, and on a slab kept an open shell's total. The lowest state is given, and that search can miss a lower one. The values in HSE06-D3(BJ), rev-vdW-DF2 and RPBE are such single points on r²SCAN+rVV10's structures, and not those methods' own minima or saddles. RPBE has no dispersion term, so can put a state that dispersion binds, as it does a large adsorbed molecule, far too high. Short launches in RPBE start each run, seed its spins, and print the charges of r²SCAN+rVV10's orbitals, which they then hold still. Their energies and forces, of which VASP can warn, aren't used.", "search": "Paths were searched with the potential PET-MAD (PET-MAD-S 1.6, learned from r²SCAN without spin), with D3(BJ) added. From 2 choices of reacting atoms it relaxed 224 poses with the bonds half made, tried to climb from 33 of them to saddles, and drove the bonds from 20 other starts, and found 41 paths, repeats included. A second learned potential made 178 further searches for saddles and relaxed 200 poses of the adsorbed gas. The path that is given began as the second potential's proposal. 7 of the lowest paths were then tried in DFT. The record gives one that runs downhill from the gas if there is one, and otherwise the lowest, preferring those without side reactions. Each saddle has a negative curvature in DFT, and was followed down on both sides. A lower path, or another reaction altogether, may exist. Any barrier between the gas and the path's start wasn't searched for in DFT.", "clusters": "A value “on a cluster” is the slab's in HSE06-D3(BJ), plus the named method's less HSE06-D3(BJ)'s on H11Cl4O6Si2YZr, which is cut from each structure around the reacting atoms, with H on its 7 cut bonds. A gas is its own cluster. Those runs are PySCF's, all-electron and scalar-relativistic (X2C), with density fitting and no counterpoise correction. The functionals are in x2c-TZVPPall with added diffuse functions, and the VV10 and rVV10 terms are evaluated on densities that were converged without them. Whatever the cluster leaves out, such as most of a molecule's binding by dispersion, stays the hybrid's. As a test of the cut, the change from r²SCAN+rVV10 to HSE06-D3(BJ) in the barrier differs by 0.01 eV between cluster and slab, or 1% of that value. In six other cases, ωB97M-V's values on a cluster lay a mean 0.07 eV (6%) from its values on the whole slab in our DFT code, mostly binding more, and 0.19 eV (25%) for one adsorption.", "zero_point_terms": "They are harmonic, from the vibrations of 8 atoms at and around the reacting bonds, with all the others held. Each is for r²SCAN+rVV10's own states, and needn't suit a method whose value is between others. DFT's are from central differences of 0.03 Å, which soften the turning of an X–H, so that a free H₂'s or HF's reads up to about 200i cm⁻¹. "}, "known_errors": ["This sort of step missed our check against measurements. Against 4 measured apparent activation energies, of silanes with silica's OH and of water with Al–CH₃, with zero-point terms added, r²SCAN+rVV10 was off by 0.27 eV on average (31% of their mean size), and too low in 2. On the same structures the error was 0.26 eV (30%) in HSE06-D3(BJ), 0.28 eV (33%) in rev-vdW-DF2, 0.48 eV (56%) in RPBE. Of 5 differences over 0.3 eV between those cases, r²SCAN+rVV10 had the right sign in 3, and was off by 0.45 eV (55%) on average. One reference was measured in supercritical CO₂, and one is our slope through two measured rates. No barrier of a metal precursor, or on a nitride, was checked. As a rough test of energies, one molecule's ligand exchanges in r²SCAN+rVV10 released this share of a whole cycle's measured heat, which includes the film's condensation: 72% for Al₂O₃. These checks, and any counts of repeated searches, are from calculations in our DFT code, another code. On our DFT code's structures for 81 cases, VASP's barriers and energies differed from that code's by a mean 0.016 eV in r²SCAN+rVV10 (1.4% of their mean size), by 0.009 eV or less in HSE06-D3(BJ) and RPBE (under 1%), and by 0.031 eV in rev-vdW-DF2 (3%). In the 38 quickest of 64 cases that were repeated whole, r²SCAN+rVV10's values differed by a median 0.013 eV (1%). But three of those searches ended with another path or site, and had values up to fourfold, or 1.5 eV, apart.", "In 97 random steps of this kind, searched with one potential, a second search with twice the tries found a path more than 0.1 eV lower, or one with no barrier, in 16, where barriers averaged 0.9 eV. Three slower ones hadn't ended, and neither search can find a mechanism that wasn't among its routes.", "In our DFT code, a finer k-mesh moved barriers and reaction energies by under 0.01 eV on average (under 1%), and by 0.17 eV at most.", "Energies are electronic ones, extrapolated to no smearing, with no zero-point, thermal or entropy terms and no spin–orbit coupling. They hold for this slab and coverage, and the slab's size wasn't varied for this case."], "doubts": ["Some of these results are doubtful; see the notes after them."], "reacting_bonds": {"site_and_mechanism": "at an OH bonded to one Y, with that group's own hydrogen", "bonds_to_form": ["H116–Cl119", "Zr117–O114"], "bonds_to_break": ["O114–H116"], "bonds_free_to_break_or_stay": ["Zr117–Cl119"]}, "outcome": "One saddle was found on the path. The path's largest rise is from the path's start to the products apart.", "values": [{"quantity": "barrier", "definition": "The energy of the saddle less that of the path's start.", "eV": {"r²SCAN+rVV10": 1.22, "HSE06-D3(BJ)": 1.22, "rev-vdW-DF2": 1.09, "RPBE": 1.1, "ωB97M-V on a cluster": 1.4}, "agreement": "The slab's 3 methods with dispersion span 0.13 eV, or 11% of r²SCAN+rVV10's value.", "zero_point_term_to_add_eV": {"r²SCAN+rVV10": -0.09}}, {"quantity": "saddle's energy from the gas", "definition": "The energy of the saddle less that of the reactants apart. It's negative where the saddle lies below the gas's level.", "eV": {"r²SCAN+rVV10": -1.33, "HSE06-D3(BJ)": -1.39, "rev-vdW-DF2": -1.18, "RPBE": -0.12, "ωB97M-V on a cluster": -1.35}, "agreement": "The slab's 3 methods with dispersion agree on the sign, and span 0.21 eV, or 16% of r²SCAN+rVV10's value. RPBE, without dispersion, has the same sign as r²SCAN+rVV10.", "zero_point_term_to_add_eV": {"r²SCAN+rVV10": -0.03}}, {"quantity": "reverse barrier", "definition": "The energy of the saddle less that of the path's end.", "eV": {"r²SCAN+rVV10": 0.03, "HSE06-D3(BJ)": 0.02, "rev-vdW-DF2": 0.05, "RPBE": 0.06, "ωB97M-V on a cluster": 0.08}, "agreement": "The slab's 3 methods with dispersion span 0.03 eV.", "zero_point_term_to_add_eV": {"r²SCAN+rVV10": 0.01}}, {"quantity": "largest rise", "definition": "Each method's own largest rise from one state to a later one, between the reactants and the products, among the states that it calculated. In r²SCAN+rVV10 it's from the path's start to the products apart.", "eV": {"r²SCAN+rVV10": 1.83, "HSE06-D3(BJ)": 1.84, "rev-vdW-DF2": 1.66, "RPBE": 1.23, "ωB97M-V on a cluster": 1.84}, "agreement": "The slab's 3 methods with dispersion span 0.18 eV, or 10% of r²SCAN+rVV10's value.", "zero_point_term_to_add_eV": {"r²SCAN+rVV10": -0.14}}, {"quantity": "adsorption energy", "definition": "The energy of the path's start less that of the reactants apart. It's negative where the gas binds. The value includes a change of the surface's own, in which O104–Y110 parted. Only places near the reacting sites were searched.", "eV": {"r²SCAN+rVV10": -2.55, "HSE06-D3(BJ)": -2.61, "rev-vdW-DF2": -2.26, "RPBE": -1.22, "ωB97M-V on a cluster": -2.75}, "agreement": "The slab's 3 methods with dispersion agree on the sign, and span 0.35 eV, or 14% of r²SCAN+rVV10's value. RPBE, without dispersion, has the same sign as r²SCAN+rVV10.", "zero_point_term_to_add_eV": {"r²SCAN+rVV10": 0.06}}, {"quantity": "reaction energy", "definition": "The energy of the products apart less that of the reactants apart. It's negative where the step releases energy. The surface after was relaxed from this path's end, and may not be in its lowest form.", "eV": {"r²SCAN+rVV10": -0.71, "HSE06-D3(BJ)": -0.77, "rev-vdW-DF2": -0.6, "RPBE": 0.01, "ωB97M-V on a cluster": -0.91}, "agreement": "The slab's 3 methods with dispersion agree on the sign, and span 0.17 eV, or 24% of r²SCAN+rVV10's value.", "zero_point_term_to_add_eV": {"r²SCAN+rVV10": -0.07}}, {"quantity": "reaction energy to the lowest product found", "definition": "The same equation's energy, to the lowest product of a separate search over sites and conformers, which a learned potential proposed and DFT relaxed. No path to that product was calculated. This case's series take this value. Its route or site, before it relaxed: at an OH on Y, with the proton of a neighbour, an OH bonded to one Si and one Y, with the protons on and beside the graft free to move. In it O104 is bonded to Si81, Zr117 and Y110; O111 is bonded to H113, H112 and Y110; H112 is bonded to O111; H113 is bonded to O111; O114 is bonded to H116, Zr117 and Y110; H116 is bonded to O114; Zr117 is bonded to O104, O114, Cl121, Cl118 and Cl120.", "eV": {"r²SCAN+rVV10": -1.41, "HSE06-D3(BJ)": -1.51, "rev-vdW-DF2": -1.25, "RPBE": -0.6}, "agreement": "The slab's 3 methods with dispersion agree on the sign, and span 0.26 eV, or 18% of r²SCAN+rVV10's value. RPBE, without dispersion, has the same sign as r²SCAN+rVV10."}, {"quantity": "reaction energy before anything leaves", "definition": "The energy of the path's end less that of the reactants apart.", "eV": {"r²SCAN+rVV10": -1.35, "HSE06-D3(BJ)": -1.41, "rev-vdW-DF2": -1.22, "RPBE": -0.18, "ωB97M-V on a cluster": -1.44}, "agreement": "The slab's 3 methods with dispersion agree on the sign, and span 0.19 eV, or 14% of r²SCAN+rVV10's value. RPBE, without dispersion, has the same sign as r²SCAN+rVV10.", "zero_point_term_to_add_eV": {"r²SCAN+rVV10": -0.04}}, {"quantity": "desorption energy of what leaves", "definition": "The energy of the products apart less that of the path's end. It includes the surface's relaxation afterwards, and no barrier to it was searched for.", "eV": {"r²SCAN+rVV10": 0.64, "HSE06-D3(BJ)": 0.64, "rev-vdW-DF2": 0.63, "RPBE": 0.19, "ωB97M-V on a cluster": 0.53}, "agreement": "The slab's 3 methods with dispersion agree on the sign, and span 0.01 eV, or 2% of r²SCAN+rVV10's value. RPBE, without dispersion, has the same sign as r²SCAN+rVV10.", "zero_point_term_to_add_eV": {"r²SCAN+rVV10": -0.03}}], "rate_constants": {"about": "log₁₀ of rates in s⁻¹ over one saddle at one site, by harmonic transition-state theory. Each takes its method's energies, and r²SCAN+rVV10's quantum vibrations of the atoms that the zero-point terms cover, with those under 50 cm⁻¹ raised to that. The spread is that of the methods with dispersion. It isn't the whole error, since tunnelling, other paths, anharmonic motion and the other atoms' entropy are left out. None is given where a barrier is too low for the theory, or from a molecule that the method binds by under 3kT. They haven't been checked against measurements, and aren't rates of growth or etching.", "tables": [{"of": "From the path's start over the saddle. The molecule can desorb instead, so this doesn't rank gases by how readily they react. The products lie above this saddle, so the whole step can be far slower.", "rates": [{"celsius": 100, "log10_per_second": {"r²SCAN+rVV10": -2.7, "HSE06-D3(BJ)": -2.7, "rev-vdW-DF2": -0.9, "RPBE": -1.0, "ωB97M-V on a cluster": -5.1}, "spread_in_decades": 4.2}, {"celsius": 200, "log10_per_second": {"r²SCAN+rVV10": 0.5, "HSE06-D3(BJ)": 0.5, "rev-vdW-DF2": 1.9, "RPBE": 1.8, "ωB97M-V on a cluster": -1.4}, "spread_in_decades": 3.3}, {"celsius": 300, "log10_per_second": {"r²SCAN+rVV10": 2.6, "HSE06-D3(BJ)": 2.6, "rev-vdW-DF2": 3.7, "RPBE": 3.7, "ωB97M-V on a cluster": 1.0}, "spread_in_decades": 2.7}, {"celsius": 400, "log10_per_second": {"r²SCAN+rVV10": 4.0, "HSE06-D3(BJ)": 4.0, "rev-vdW-DF2": 5.0, "RPBE": 5.0, "ωB97M-V on a cluster": 2.7}, "spread_in_decades": 2.3}]}, {"of": "Backwards from the path's end over the saddle. The molecule can desorb instead, so this doesn't rank gases by how readily they react.", "rates": [{"celsius": 100, "log10_per_second": {"r²SCAN+rVV10": 11.5, "HSE06-D3(BJ)": 11.6, "rev-vdW-DF2": 11.2, "RPBE": 11.1, "ωB97M-V on a cluster": 10.7}, "spread_in_decades": 0.9}, {"celsius": 200, "log10_per_second": {"r²SCAN+rVV10": 11.6, "HSE06-D3(BJ)": 11.7, "rev-vdW-DF2": 11.4, "RPBE": 11.3, "ωB97M-V on a cluster": 11.0}, "spread_in_decades": 0.7}, {"celsius": 300, "log10_per_second": {"r²SCAN+rVV10": 11.7, "HSE06-D3(BJ)": 11.8, "rev-vdW-DF2": 11.5, "RPBE": 11.4, "ωB97M-V on a cluster": 11.2}, "spread_in_decades": 0.6}, {"celsius": 400, "log10_per_second": {"r²SCAN+rVV10": 11.7, "HSE06-D3(BJ)": 11.8, "rev-vdW-DF2": 11.5, "RPBE": null, "ωB97M-V on a cluster": 11.3}, "spread_in_decades": 0.5}]}]}, "notes": ["In the search for the lowest product the protons around the graft could move. So its bridging O usually keeps an H, with a neighbouring group having lost one instead, and the graft can gain a further bond to the surface. The equation shows neither.", "HSE06-D3(BJ)'s exact exchange is on VASP's coarser grid (PRECFOCK = Fast). "], "states": {"about": "All of these are r²SCAN+rVV10's, unless a key names another method. An atom's number is its place in the cell, and a bonded neighbour is any atom within about 1.3 times the sum of the covalent radii, which at a saddle can be a mere contact. Energies count from the surface before the step, with any arriving gas far away. An imaginary wavenumber is from DFT's curvature along a direction that the optimiser's model gave, so its size is roughly a lower limit. Stiff vibrations are the harmonic ones above 1300 cm⁻¹, of the atoms around the reacting bonds alone. A slab's gap and edges are those of the whole thin slab at its k-points, surface states and underside included, so they aren't the material's own. Where a molecule has no bound empty level, its LUMO is a state of its box. The dipole is the whole cell's, and is positive where its positive end is on top. Bader's charges are from VASP's smooth valence density, in basins that critic2 found, and in tests lay up to 0.23 e from those of our DFT code (about 6% of Si's, and 10% of H's). ", "in_order": [{"state": "the surface before the step", "is": "a minimum", "lengths_Å": {"O114–H116": 0.95}, "stiff_vibrations_per_cm": [3930], "bonded_neighbours_Å": {"O114": "H116 0.95, Y110 2.03", "H116": "O114 0.95"}, "bader_charges_e": {"O114": -1.39, "H116": 0.64}, "gap_eV": {"r²SCAN+rVV10": 5.63, "HSE06-D3(BJ)": 6.6}, "band_edges_from_the_vacuum_eV": {"r²SCAN+rVV10": {"highest_filled": -6.86, "lowest_empty": -1.23}, "HSE06-D3(BJ)": {"highest_filled": -7.75, "lowest_empty": -1.15}}, "dipole_e_Å": 0.36}, {"state": "the arriving gas", "is": "a molecule of ZrCl₄", "lengths_Å": {"Zr117–Cl119": 2.32}, "bonded_neighbours_Å": {"Zr117": "Cl120 2.32, Cl119 2.32, Cl118 2.32, Cl121 2.32", "Cl119": "Zr117 2.32"}, "bader_charges_e": {"Zr117": 2.34, "Cl119": -0.59}, "homo_lumo_gap_eV": {"r²SCAN+rVV10": 5.3, "HSE06-D3(BJ)": 6.2}}, {"state": "the path's start", "is": "a minimum", "energy_eV": -2.55, "lengths_Å": {"H116–Cl119": 2.94, "Zr117–O114": 2.08, "O114–H116": 0.96, "Zr117–Cl119": 2.43}, "stiff_vibrations_per_cm": [3779], "bonded_neighbours_Å": {"O114": "H116 0.96, Zr117 2.08, Y110 2.28", "H116": "O114 0.96", "Zr117": "O114 2.08, O104 2.46, Cl121 2.34, Cl118 2.40, Cl119 2.43, Cl120 2.60", "Cl119": "Zr117 2.43"}, "bader_charges_e": {"O114": -1.34, "H116": 0.66, "Zr117": 2.49, "Cl119": -0.66, "sum over the atoms from the gas": -0.13}, "gap_eV": {"r²SCAN+rVV10": 4.62, "HSE06-D3(BJ)": 5.56}, "dipole_e_Å": -0.28, "other_bonds_since_the_reactants": "O104–Zr117 and Y110–Cl120 formed, and O78–Y110 and O104–Y110 parted"}, {"state": "the saddle", "is": "a saddle", "energy_eV": -1.33, "lengths_Å": {"H116–Cl119": 1.67, "Zr117–O114": 1.94, "O114–H116": 1.11, "Zr117–Cl119": 3.82}, "angles_deg": {"O114–H116–Cl119": 166, "Zr117–Cl119–H116": 34, "H116–O114–Zr117": 116, "Cl119–Zr117–O114": 44}, "stiff_vibrations_per_cm": [1532], "bonded_neighbours_Å": {"O114": "H116 1.11, Zr117 1.94, Y110 2.32", "H116": "O114 1.11, Cl119 1.67", "Zr117": "O114 1.94, O104 2.37, Cl121 2.34, Cl118 2.38, Cl120 2.45", "Cl119": "H116 1.67"}, "bader_charges_e": {"O114": -1.29, "H116": 0.61, "Zr117": 2.46, "Cl119": -0.7}, "gap_eV": {"r²SCAN+rVV10": 3.43, "HSE06-D3(BJ)": 4.33}, "dipole_e_Å": -0.16, "other_bonds_since_the_reactants": "O104–Zr117 and Y110–Cl120 formed, and O104–Y110 parted"}, {"state": "the path's end", "is": "a minimum", "energy_eV": -1.35, "lengths_Å": {"H116–Cl119": 1.38, "Zr117–O114": 1.88, "O114–H116": 1.5, "Zr117–Cl119": 4.19}, "stiff_vibrations_per_cm": [1729], "bonded_neighbours_Å": {"O114": "Zr117 1.88, Y110 2.30", "H116": "Cl119 1.38", "Zr117": "O114 1.88, O104 2.42, Cl121 2.35, Cl118 2.39, Cl120 2.47", "Cl119": "H116 1.38"}, "bader_charges_e": {"O114": -1.21, "H116": 0.48, "Zr117": 2.42, "Cl119": -0.53}, "gap_eV": {"r²SCAN+rVV10": 4.83, "HSE06-D3(BJ)": 5.8}, "dipole_e_Å": -0.29, "other_bonds_since_the_reactants": "O104–Zr117 and Y110–Cl120 formed, and O104–Y110 parted"}, {"state": "the surface after the step", "is": "a minimum", "lengths_Å": {"Zr117–O114": 1.83}, "bonded_neighbours_Å": {"O114": "Zr117 1.83, Y110 2.23", "Zr117": "O114 1.83, O104 2.44, Cl121 2.37, Cl118 2.41, Cl120 2.49"}, "bader_charges_e": {"O114": -1.18, "Zr117": 2.4}, "gap_eV": {"r²SCAN+rVV10": 4.91, "HSE06-D3(BJ)": 5.87}, "band_edges_from_the_vacuum_eV": {"r²SCAN+rVV10": {"highest_filled": -7.7, "lowest_empty": -2.79}, "HSE06-D3(BJ)": {"highest_filled": -8.33, "lowest_empty": -2.46}}, "dipole_e_Å": -0.29, "other_bonds_since_the_reactants": "O104–Zr117 and Y110–Cl120 formed, and O104–Y110 parted"}, {"state": "the leaving gas", "is": "a molecule of HCl", "lengths_Å": {"H116–Cl119": 1.28}, "stiff_vibrations_per_cm": [2974], "bonded_neighbours_Å": {"H116": "Cl119 1.28", "Cl119": "H116 1.28"}, "bader_charges_e": {"H116": 0.3, "Cl119": -0.3}, "homo_lumo_gap_eV": {"r²SCAN+rVV10": 7.79, "HSE06-D3(BJ)": 8.3}}]}, "structures": {"about": "Positions in Å of the reacting groups and the atoms that hold them, with the vacuum along +z. The slab is periodic in its plane, so two bonded atoms may be printed a cell apart. The minima and saddles are r²SCAN+rVV10's.", "the path's start": "O104 4.88 11.69 14.30; Y110 1.57 12.86 15.15; O114 3.58 13.89 15.45; H116 3.72 14.72 14.98; Zr117 5.11 12.88 16.44; Cl118 6.64 11.05 16.64; Cl119 6.60 14.59 15.58; Cl120 3.02 11.44 16.96; Cl121 5.05 13.73 18.62", "the saddle": "O104 4.87 11.39 14.15; Y110 1.79 12.89 15.04; O114 3.94 13.65 15.48; H116 4.33 14.69 15.48; Zr117 5.07 12.32 16.32; Cl118 7.39 12.05 15.87; Cl119 5.18 16.10 15.76; Cl120 3.15 10.84 16.66; Cl121 5.18 13.03 18.55", "the path's end": "O104 4.83 11.36 14.14; Y110 2.10 12.90 14.90; O114 4.20 13.66 15.43; H116 4.45 15.13 15.55; Zr117 5.20 12.35 16.32; Cl118 7.48 11.93 15.72; Cl119 4.67 16.47 15.79; Cl120 3.20 10.98 16.77; Cl121 5.50 13.26 18.47"}, "notes_on_the_results": {"doubts": ["On the prepared surface one OH had gained or lost an atom, which the equations don't show.", "This path's product lies 0.7 eV above the lowest that was found in r²SCAN+rVV10, so the rise to it is this path's alone, and the step's may be far lower."]}, "run_times": ["search for the lowest product with the learned potential PET-MAD and D3(BJ), 4 runs (121 to 143 atoms): 456 to 957 s each on 16 vCPUs (AMD EPYC).", "first guesses at the step's saddles with the learned potential PET-MAD and D3(BJ), 4 runs (121 to 143 atoms): 351 to 660 s each on 16 vCPUs (AMD EPYC, Intel Xeon).", "relaxations with a learned potential, and not DFT, 5 runs (116 to 132 atoms): 39 to 70 s each on one shared H100.", "checks of the proposed structures with the learned potential PET-MAD and D3(BJ), 5 runs (121 to 143 atoms): 39 to 395 s each on 8 vCPUs (AMD EPYC, Intel Xeon).", "search for the step's paths with the learned potential PET-MAD and D3(BJ) (121 atoms): 4,860 s on 16 vCPUs (AMD EPYC).", "searches for saddles and their ends with a learned potential, and not DFT, 3 runs (121 atoms): 46 to 204 s each on one shared H100.", "relaxations with the learned potential PET-MAD and D3(BJ), 2 runs (119 atoms): 112 to 113 s each on 16 vCPUs (AMD EPYC, Intel Xeon).", "single points of a molecule or a capped cluster in HSE06-D3(BJ), ωB97M-V, r²SCAN+rVV10, in a triple-zeta basis, in PySCF, 3 runs (2 to 20 atoms): 10 to 214 s each on 8 vCPUs (AMD EPYC).", "single points of a molecule or a capped cluster in HSE06-D3(BJ), ωB97M-V, r²SCAN+rVV10, in a triple-zeta basis, in PySCF, 4 runs (23 to 25 atoms): 381 to 723 s each on 16 vCPUs (AMD EPYC, Intel Xeon)."]}